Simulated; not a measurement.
{"formula": "BaMgRhSi", "space_group": "P4/nmm", "property": "Bader charges", "method": {"name": "r²SCAN, with Bader's analysis of the density", "program": "our DFT code", "known_error": "In our tests on over 100 crystals, our DFT code's and VASP's mean charges of an element differed by 0.01 e in the median, and by about 0.3 e at most, in perchlorates, where our DFT code's match a calculation with all the electrons."}, "notes": ["A Bader charge is not an oxidation state: in a salt it's usually smaller, and in an alloy it also counts how the atoms share the space.", "Our own script averages the atoms' charges, and gives any maximum of the density on a bond between two like atoms of a non-metal or metalloid to those atoms.", "Electrons between the atoms, as in an electride, count as an atom's unless the density has a maximum there."], "structure": {"origin_choice": 2, "cell": {"a": 4.113, "c": 12.957}, "sites": [["Ba", "2c", 0.25, 0.25, 0.272], ["Mg", "2a", 0.75, 0.25, 0], ["Rh", "2b", 0.75, 0.25, 0.5], ["Si", "2c", 0.25, 0.25, 0.5911]], "relaxed_in": "r²SCAN", "starting_structure": "a calculated one from the Alexandria database"}, "values": {"mean_charges_e": {"Ba": 1.19, "Mg": -0.32, "Rh": -1.03, "Si": 0.16}, "mean_basin_volumes_Å3": {"Ba": 31.9, "Mg": 36.1, "Rh": 20.4, "Si": 21.2}}, "ground_state": {"method": "r²SCAN", "program": "our DFT code", "energy_above_hull_meV_per_atom": 93, "magnetic_order": "none"}, "run_times": {"this_property": ["Our DFT code, r²SCAN single point with Bader charges (8 atoms, 392 k-points): 48 s on 4 vCPUs (Intel Xeon)."]}}